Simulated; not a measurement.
{"title": "I• breaking the Ge–Ge dimer bond of (*Ge)₂(*GeH)GeI, on Ge(100)-(2×1), with one H on each dimer atom", "sort": "a radical's attack on a dimer bond", "process": "chemical etching, by neutral molecules or atoms in a vacuum, with no ions, light or solvent", "equation": "(*Ge)₂(*GeH)GeI + I(g) → (*Ge)₂GeI₂ + *GeH•", "notation": "A star marks an atom that is bound to the rest of the solid, a dot a dangling bond, and (g) one molecule or atom in the gas.", "surface": "Ge(100)-(2×1), with one H on each dimer atom. On the reacting Ge atom, I took the place of H.", "molecules": ["I, iodine atom"], "series": [{"series": "A radical breaks one of a surface atom's bonds (the etchant: I; the surface: Ge(100)-(2×1), with one H on each dimer atom; the site: 1; the atom's end groups: I; the atom's bonds to the solid: 3; the atom that the radical attacks: the reacting one; the kind of bond: one to the solid)", "what_changes": "the bond", "here": "to *GeH (a dimer bond)"}, {"series": "A radical breaks one of a surface atom's bonds (the etchant: I; the atom's end groups: I; the atom's bonds to the solid: 3; the atom that the radical attacks: the reacting one; the kind of bond: one to the solid)", "what_changes": "the surface and its site, and where an atom has unlike bonds the one that breaks", "here": "Ge(100)-(2×1), with one H on each dimer atom; site 1; (*Ge)₂(*GeH)GeI; bond to *GeH (a dimer bond)"}, {"series": "A radical breaks one of a surface atom's bonds (the etchant: I; the surface: Ge(100)-(2×1), with one H on each dimer atom; the site: 1; the atom's end groups at first: I; the atom that the radical attacks: the reacting one; the kind of bond: one to the solid; the earlier steps' gas: HI)", "what_changes": "the number of earlier steps on that atom, and where an atom has unlike bonds the one that breaks", "here": "0, (*Ge)₂(*GeH)GeI, bond to *GeH (a dimer bond)"}, {"series": "A radical breaks one of a surface atom's bonds (the etchant: X; the surface: Ge(100)-(2×1), with one H on each dimer atom; the site: 1; the bond: to *GeH (a dimer bond); the atom's end groups: X; the atom's bonds to the solid: 3; the atom that the radical attacks: the reacting one)", "what_changes": "the halogen X", "here": "I"}], "method": {"slab": "The slab was cut from the bulk crystal, with 7 atomic layers and an H-capped back. The lowest 2 layers and their H are held. For this record DFT relaxed all but the 32 held atoms of the slab's 80 (Ge₅₆H₂₃I), in a periodic cell of 11.31 by 11.31 Å at 90° (1.28 nm²) that is 27.5 Å high.", "dft": "Plane-wave PAW DFT, with a cutoff of 510 eV (around which the plane waves fade out), a 2×2 mesh of k-points shifted from Γ by 0.5 and 0.5 of a step, Gaussian smearing of 0.01 eV and a dipole correction. Each gas is one molecule in a box, at the same cutoff. Structures were converged on r²SCAN+rVV10's own forces, to 0.03 eV/Å unless a doubt says otherwise, by our optimiser, in which a learned potential only chooses the next point. Each energy is then a single point with a search for lower electronic states, magnetic ones included. The values in HSE06-D3(BJ), rev-vdW-DF2 and RPBE are such single points on r²SCAN+rVV10's structures, and not those methods' own minima or saddles. RPBE has no dispersion term, so can put a state that dispersion binds, as it does a large adsorbed molecule, far too high.", "search": "Paths were searched with the potential PET-MAD (PET-MAD-S 1.6, learned from r²SCAN without spin), with D3(BJ) added. From 1 choice of reacting atoms it relaxed 96 poses with the bonds half made, tried to climb from 3 of them to saddles, and drove the bonds from 26 other starts, and found 26 paths, repeats included. 2 of the lowest paths were then tried in DFT. A path, or another reaction altogether, may exist. Beside those counts, a second search from 22 new starts, with another learned potential, offered DFT one further path. Paths that begin after some other reaction were refused. That was so for 2 of the first search's tries, so another reaction may come first. Products with no other broken bond were also sought from every side of the bond. In a further try DFT led the etchant to the bond along 1 open line, which PET-MAD had helped to choose. On a line, one of the etchant's atoms was held near points 0.2 Å apart while the rest relaxed roughly, and was then let go. Saddles were sought freely from the humps of any line that ended as asked. Of 1 start, none gave the step's new bonds with no other change, and 1 took the etchant to another atom or bond. The adsorbed complex was relaxed from a minimum that this try or an earlier search had met.", "zero_point_terms": "They are harmonic, from the vibrations of 9 atoms at and around the reacting bonds, with all the others held.", "warnings": "The optimiser's points go through the program's interface for dynamics, which can warn of a trajectory's energy whenever the search jumps to an unrelated structure. A real change of electronic state at a given structure shows against its single point, and is then listed as a doubt."}, "known_errors": ["For five abstractions of H from silanes and germane by H or Br atoms in the gas, whose measured activation energies are 0.03 to 0.22 eV, r²SCAN+rVV10 and HSE06-D3(BJ) gave no barrier, and CCSD(T) on r²SCAN+rVV10's paths was 67% too low, so all missed our mark. The highest step of one atom's removal didn't predict the measured activation energies of eight whole etches of Si and SiO₂, and missed our mark. Three of those, all by halogens or their atoms, had a stage for which no path to a stable product was found, and the other five were off by 0.8 eV on average (about 80%).", "In a random 44 steps with a whole barrier, a harder search from another seed moved that by a mean 0.04 eV (3%), and lowered no highest saddle by over 0.05 eV, but in two it found only a barrier 0.3 or 0.5 eV (5 or 48%) higher. Of eight with a partial or stray path, it lowered one by 1.05 eV (75% of those barriers' mean). Of 11 with no barrier, it gave a saddle in one. ", "Energies are electronic ones, extrapolated to no smearing, with no zero-point, thermal or entropy terms and no spin–orbit coupling. They hold for this slab and coverage, and the slab's size wasn't varied for this case.", "So the lack of a path doesn't show that this step is hard."], "doubts": ["Semilocal DFT spreads an unpaired electron too widely, which usually lowers a radical's barriers, and can remove them.", "Spin–orbit coupling is left out. It lowers a free halogen atom more than a bound one, so energies from the gas are too low, slightly for Cl and most for I.", "Some of these results are doubtful; see the notes after them."], "reacting_bonds": {"mechanism_searched": "The radical binds to the reacting Ge atom, and the bond parts. An attack on the bond's other atom is another step.", "where_the_product's_search_began": "directly", "bonds_to_form": ["Ge49–I81"], "bonds_to_break": ["Ge49–Ge52"]}, "outcome": "No path for this step was found, so the barrier is unknown. The search ended thus: “The etchant had already reacted where the path began.” The product is the lowest that a separate search with the potential found, relaxed by DFT. But a freer search for the etchant's first reaction there, which has a record of its own, did find a path on which this bond parts.", "values": [{"quantity": "barrier", "definition": "No path was found.", "eV": null}, {"quantity": "adsorption energy", "definition": "The energy of the adsorbed complex less that of the reactants apart. It's negative where the gas binds, before it reacts. Only places near the reacting sites were searched. Here the adsorbed radical has already lost most of its spin, and so is chemically bound.", "eV": {"r²SCAN+rVV10": -0.84, "HSE06-D3(BJ)": -0.79, "rev-vdW-DF2": -1.07, "RPBE": -0.42}, "agreement": "The slab's 3 methods with dispersion agree on the sign, and span 0.28 eV, or 33% of r²SCAN+rVV10's value. RPBE, without dispersion, has the same sign as r²SCAN+rVV10.", "zero_point_term_to_add_eV": {"r²SCAN+rVV10": 0.0}}, {"quantity": "reaction energy, with further reactions", "definition": "The energy of the surface after the step less that of the reactants apart. It's negative where the step releases energy. It isn't that of the equation as written, since other bonds have changed too (in the surface after the step, Ge49–I81 parted).", "eV": null, "withheld_because": ["The surface after the step isn't the equation's product, since Ge49–I81 parted again as it relaxed."]}], "notes": ["HSE06-D3(BJ)'s values are less sure, since the program warned of the adsorbed complex (gap may close)."], "states": {"about": "All of these are r²SCAN+rVV10's, unless a key names another method. An atom's number is its place in the cell, and a bonded neighbour is any atom within about 1.3 times the sum of the covalent radii, which at a saddle can be a mere contact. Energies count from the surface before the step, with any arriving gas far away. Stiff vibrations are the harmonic ones above 1300 cm⁻¹, of the atoms around the reacting bonds alone. Bader's charges are left out where their basins were doubtful, and on a slab with covalent bonds between like atoms, where their signs can mislead. Löwdin's are on another scale, and are too positive by the electrons that their orbitals miss, as their mean shows. Atoms' moments are Hirshfeld's. A slab's gap and edges are those of the whole thin slab at its k-points, surface states and underside included, so they aren't the material's own. Those points omit Γ, so they can overstate even the slab's gap, and serve only to compare states. The dipole is the whole cell's, and is positive where its positive end is on top.", "in_order": [{"state": "the surface before the step", "is": "a minimum", "lengths_Å": {"Ge49–Ge52": 2.51}, "stiff_vibrations_per_cm": [2063], "bonded_neighbours_Å": {"Ge49": "Ge42 2.45, Ge41 2.45, Ge52 2.51, I80 2.56", "Ge52": "H75 1.54, Ge44 2.45, Ge45 2.45, Ge49 2.51"}, "loewdin_charges_e": {"Ge49": 0.13, "Ge52": 0.1, "mean of all atoms": 0.03}, "gap_eV": {"r²SCAN+rVV10": 1.4, "HSE06-D3(BJ)": 1.79}, "band_edges_from_the_vacuum_eV": {"r²SCAN+rVV10": {"highest_filled": -5.2, "lowest_empty": -3.8}, "HSE06-D3(BJ)": {"highest_filled": -5.39, "lowest_empty": -3.59}}, "dipole_e_Å": -0.2}, {"state": "the arriving gas", "is": "an atom of I", "bonded_neighbours_Å": {"I81": "none"}, "loewdin_charges_e": {"I81": 0.01, "mean of all atoms": 0.01}, "moments_muB": {"molecule": 1.0, "I81": 1.0}}, {"state": "the adsorbed complex", "is": "a minimum off the path, the lowest that was found with the gas whole, which may lie at another site", "energy_eV": -0.84, "lengths_Å": {"I81–Ge44": 3.17, "I81–Ge47": 3.33}, "stiff_vibrations_per_cm": [2100], "bonded_neighbours_Å": {"Ge44": "Ge51 2.46, Ge52 2.46, Ge39 2.51, Ge36 2.53, I81 3.17", "Ge47": "Ge55 2.45, Ge50 2.45, Ge38 2.49, Ge39 2.49", "I81": "Ge44 3.17"}, "loewdin_charges_e": {"Ge44": 0.06, "Ge47": 0.05, "I81": -0.32, "mean of all atoms": 0.03}, "moments_muB": {"cell": 1.0, "I81": 0.19}, "gap_eV": {"r²SCAN+rVV10": 0.05, "HSE06-D3(BJ)": 0.11}, "dipole_e_Å": -0.55, "other_bonds_since_the_reactants": "Ge44–I81 formed"}, {"state": "the surface after the step", "is": "a minimum", "lengths_Å": {"Ge49–I81": 3.33, "Ge49–Ge52": 3.83}, "stiff_vibrations_per_cm": [2036], "bonded_neighbours_Å": {"Ge49": "Ge42 2.45, Ge41 2.45, I80 2.56", "Ge52": "H75 1.54, Ge45 2.44, Ge44 2.44, I81 2.57", "I81": "Ge52 2.57"}, "loewdin_charges_e": {"Ge49": 0.09, "Ge52": 0.2, "I81": -0.04, "mean of all atoms": 0.03}, "moments_muB": {"cell": 1.0, "Ge49": 0.39, "I81": 0.14}, "gap_eV": {"r²SCAN+rVV10": 0.67, "HSE06-D3(BJ)": 0.99}, "band_edges_from_the_vacuum_eV": {"r²SCAN+rVV10": {"highest_filled": -4.98, "lowest_empty": -4.31}, "HSE06-D3(BJ)": {"highest_filled": -5.16, "lowest_empty": -4.16}}, "dipole_e_Å": -0.25, "other_bonds_since_the_reactants": "Ge52–I81 formed"}]}, "structures": {"about": "Positions in Å of the reacting groups and the atoms that hold them, with the vacuum along +z. The minima and saddles are r²SCAN+rVV10's. The slab is periodic in its plane, so two bonded atoms may be printed a cell apart.", "the surface before the step": "Ge41 4.30 4.15 13.99; Ge42 7.17 7.01 13.98; Ge44 6.99 1.49 14.01; Ge45 9.82 4.33 14.01; Ge49 6.19 5.12 15.20; Ge52 7.96 3.35 15.26; H75 8.30 3.01 16.72; I80 5.52 5.80 17.57", "the surface after the step": "Ge41 4.28 4.17 14.01; Ge42 7.14 7.04 14.01; Ge44 6.98 1.43 13.99; Ge45 9.88 4.33 13.99; Ge49 5.96 5.36 15.35; Ge52 8.66 2.65 15.27; H75 9.70 1.62 15.77; I80 4.70 6.61 17.20; I81 7.75 3.56 17.50"}, "notes_on_the_results": {"doubts": ["By the surface after the step, Ge49–I81 parted too. The equation doesn't show that, and the energies include it.", "One of the potential's lowest adsorbed complexes reacted as DFT relaxed it, by this step or another, so there may be a way with no barrier."]}, "run_times": ["r²SCAN+rVV10 relaxation, with the learned potential PET-MAD choosing the steps, 10 runs (80 to 81 atoms): 44 to 1,900 s each on 16 vCPUs (AMD EPYC, Intel Xeon, Intel Xeon Platinum 8488C).", "r²SCAN+rVV10 single point, with a search for lower electronic states, 13 runs (80 to 81 atoms): 144 to 639 s each on 16 vCPUs (AMD EPYC, AMD EPYC 9755, Intel Xeon, Intel Xeon 6975P-C).", "search for the step's paths with the learned potential PET-MAD and D3(BJ), 2 runs (81 atoms): 415 to 1,979 s each on 16 vCPUs (AMD EPYC).", "starts for a second search with the learned potential PET-MAD and D3(BJ), 2 runs (81 atoms): 81 to 133 s each on 8 vCPUs (AMD EPYC, Intel Xeon).", "searches for saddles and their ends with a learned potential, and not DFT, 2 runs (81 atoms): 53 to 98 s each on one shared H100.", "single points on a second search's paths with the learned potential PET-MAD and D3(BJ), 2 runs (81 atoms): 41 to 62 s each on 4 vCPUs (AMD EPYC).", "r²SCAN+rVV10 relaxation of a molecule in the DFT code, with the learned potential PET-MAD choosing the steps (1 atoms): 49 s on 8 vCPUs (AMD EPYC).", "r²SCAN+rVV10 single point of a molecule in the DFT code, with a search for lower electronic states (1 atoms): 74 s on 8 vCPUs (AMD EPYC).", "r²SCAN+rVV10 search for saddles and their ends in the DFT code, with the learned potential PET-MAD choosing the steps, 2 runs (81 atoms): 2,662 to 28,494 s each on 16 vCPUs (AMD EPYC, Intel Xeon).", "search for the lowest product with the learned potential PET-MAD and D3(BJ) (81 atoms): 128 s on 16 vCPUs (Intel Xeon).", "rev-vdW-DF2 single point of a molecule in the DFT code, with a search for lower electronic states (1 atoms): 57 s on 8 vCPUs (AMD EPYC).", "RPBE single point of a molecule in the DFT code, with a search for lower electronic states (1 atoms): 26 s on 8 vCPUs (AMD EPYC).", "HSE06-D3(BJ) single point of a molecule in the DFT code, with a search for lower electronic states (1 atoms): 38 s on 8 vCPUs (AMD EPYC).", "rev-vdW-DF2 single point, with a search for lower electronic states, 5 runs (80 to 81 atoms): 116 to 286 s each on 16 vCPUs (AMD EPYC, AMD EPYC 9755, Intel Xeon 6975P-C).", "RPBE single point, with a search for lower electronic states, 5 runs (80 to 81 atoms): 57 to 309 s each on 16 vCPUs (AMD EPYC, AMD EPYC 9755, Intel Xeon, Intel Xeon 6975P-C).", "HSE06-D3(BJ) single point, with a search for lower electronic states, 5 runs (80 to 81 atoms): 22 to 32 s each on one H100.", "r²SCAN+rVV10 force constants by finite differences in the DFT code, 8 runs (80 to 81 atoms): 323 to 2,755 s each on 16 vCPUs (AMD EPYC, AMD EPYC 9755, Intel Xeon, Intel Xeon 6975P-C).", "r²SCAN+rVV10 force constants by finite differences in the DFT code (1 atoms): 93 s on 8 vCPUs (AMD EPYC).", "rev-vdW-DF2 single points on 3 structures in the DFT code, with a search for lower electronic states (81 atoms): 482 s on 16 vCPUs (AMD EPYC).", "RPBE single points on 3 structures in the DFT code, with a search for lower electronic states (81 atoms): 399 s on 16 vCPUs (AMD EPYC).", "HSE06-D3(BJ) single points on 3 structures in the DFT code, with a search for lower electronic states (81 atoms): 85 s on one H100.", "single points of a molecule or a capped cluster in HSE06-D3(BJ), ωB97M-V, r²SCAN+rVV10, in a triple-zeta basis, in the DFT code, 3 runs (30 to 31 atoms): 60 to 202 s each on 16 vCPUs (AMD EPYC).", "single points of a molecule or a capped cluster in HSE06-D3(BJ), ωB97M-V, r²SCAN+rVV10, in a triple-zeta basis, in the DFT code (1 atoms): 7 s on 8 vCPUs (AMD EPYC).", "search for open lines to the bond with the learned potential PET-MAD and D3(BJ) (81 atoms): 236 s on 16 vCPUs (Intel Xeon).", "r²SCAN+rVV10 search for a direct attack in the DFT code, with the learned potential PET-MAD choosing the steps (81 atoms): 1,852 s on 16 vCPUs (AMD EPYC).", "search for an intact product with the learned potential PET-MAD and D3(BJ) (81 atoms): 160 s on 16 vCPUs (Intel Xeon)."]}